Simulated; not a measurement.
{"formula": "Zr2Ni9Cu", "space_group": "P4/mmm", "property": "magnetic ground state among collinear orders", "method": {"name": "r²SCAN", "program": "dft", "known_error": "On metals of V to Ni other than oxides and halides in our tests, it told rightly whether a magnet has a net moment or is an antiferromagnet in 82 of 96, made strong magnets' net moments 14% too large on average, and gave moments to 13 of 22 that have no magnetic order. Its competing phases and elements may have used any of our builds. Put on one zero, their energies agreed within 0.13 meV per atom in nine of ten, but about one magnetic run in fifty ended in another state."}, "notes": ["The moments are spins alone, and a site's is that within a sphere whose radius is about 0.4 of its atom's shortest bond.", "A label such as Ni1 counts that element's sites, in the structure's order.", "Moments that are too large can reverse the polarisation's sign, as they do in iron.", "In our tests r²SCAN made most magnetic metals' net moments too large, a few by over half. A weak moment can be several times too large, and even a large one may not be real."], "caution": "Some of these results are doubtful; see the notes after them.", "structure": {"cell": {"a": 3.681, "c": 10.744}, "sites": [["Zr", "2g", 0, 0, 0.3235], ["Ni", "1c", 0.5, 0.5, 0], ["Ni", "2e", 0, 0.5, 0.5], ["Ni", "2h", 0.5, 0.5, 0.3283], ["Ni", "4i", 0, 0.5, 0.1522], ["Cu", "1a", 0, 0, 0]], "relaxed_in": "r²SCAN", "starting_structure": "a calculated one from the Alexandria database"}, "values": {"magnetic_order": "ferromagnetic", "kind_of_order_is_decided_in_this_method": true, "net_moment_μB_per_formula_unit": 1.74, "magnetisation_T": 0.14, "site_moments_μB": {"Zr": -0.04, "Ni1": 0.74, "Ni4": 0.32, "Cu": 0.05}, "spin_polarisation_at_fermi_level_percent": -50, "list_of_orders": [{"order": "parallel spins", "energy_meV_per_magnetic_atom": 0}, {"order": "spins opposed in none of the Ni1–Ni1 pairs at 3.68 Å and all of the Ni4–Ni4 pairs at 7.47 Å", "energy_meV_per_magnetic_atom": 3.9}, {"order": "spins opposed in half of the Ni1–Ni1 pairs at 3.68 Å and all of the Ni4–Ni4 pairs at 7.47 Å (0.2 to 0.6 μB on only 3/5 of the Ni)", "energy_meV_per_magnetic_atom": 121}]}, "ground_state": {"method": "r²SCAN", "program": "dft", "energy_above_hull_meV_per_atom": 83}, "notes_on_the_results": {"notes": ["By their coarse meshes of k-points, the list's energies can be several meV off.", "The polarisation is averaged over about 0.1 eV, and is negative since it favours the minority spin.", "This is the lowest state found from 16 collinear starts. The list's distances and energies, per magnetic atom, are from rougher runs with fewer k-points, on the structure relaxed from parallel spins. With the full k-points, and relaxed only where that promised a gain, the best other state lies 5.0 meV per magnetic atom higher. The list leaves out further states, from +121 up. The atoms that count as magnetic here are 1/9 of the Ni."]}}